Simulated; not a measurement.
{"formula": "RbTiNbO5", "space_group": "Pnma", "property": "band gap", "method": {"name": "HSE06, without phonons or spin–orbit coupling, but for the values that name the coupling", "program": "dft"}, "notes": ["Coordinates of k are in the reciprocal axes of the conventional cell."], "values": {"band_gap_eV": 4.42, "gap_type": "indirect", "valence_top_at": "zone-boundary point k = (0.5, 0.5, 0)", "conduction_bottom_at": "Γ", "least_direct_gap_eV": 4.61, "least_direct_gap_at": "Γ", "band_gap_with_spin_orbit_eV": 4.42}, "structure": {"cell": {"a": 6.454, "b": 3.807, "c": 19.049}, "sites": [["Rb", "4c", 0.2149, 0.25, 0.1938], ["Ti", "4c", 0.1804, 0.25, 0.5328], ["Nb", "4c", 0.2269, 0.25, 0.894], ["O", "4c", 0.0315, 0.25, 0.6163], ["O", "4c", 0.1587, 0.25, 0.8035], ["O", "4c", 0.2641, 0.25, 0.4234], ["O", "4c", 0.3556, 0.25, 0.0099], ["O", "4c", 0.4324, 0.25, 0.5706]], "relaxed_in": "r²SCAN", "starting_structure": "a calculated one from the Materials Project"}, "ground_state": {"method": "r²SCAN", "program": "dft", "energy_above_hull_meV_per_atom": 0, "band_gap_eV": 3.29, "magnetic_order": "none"}, "notes_on_the_results": {"notes": ["Spin–orbit coupling doesn't change the gap in r²SCAN on this structure, and so is taken not to change HSE06's."], "on_the_method": {"known_error": "In our tests on 35 oxides of early transition metals to which it gave over 4 eV, HSE06's gap was always wider than the measured one, mostly an edge of absorption, by 1.0 eV on average."}}, "run_times": {"this_property": ["HSE06 single point with band energies (32 atoms, 15 k-points, bands at 7 k-points): 36 s on 16 vCPUs (Intel Xeon).", "r²SCAN+SOC single point with band energies (32 atoms, 18 k-points, with a search for the band edges over many further k-points): 42 s on 16 vCPUs (Intel Xeon).", "Together these used 21 vCPU-minutes.", "Of these, the runs added for a study of the band edges with spin–orbit coupling (methods run: r²SCAN+SOC) used 11 vCPU-minutes.", "A calculation may also rest on runs that weren't added for it."]}}